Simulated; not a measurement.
{"formula": "K6TlF12", "space_group": "R-3", "property": "relaxed structure and formation energy", "method": {"name": "r²SCAN", "program": "dft", "known_error": "On oxides and halides in our tests, it missed measured formation enthalpies by 0.07 eV per atom and volumes by 1% on average. Its competing phases and elements may have used any of our builds. Put on one zero, their energies agreed within 0.13 meV per atom in nine of ten, but about one magnetic run in fifty ended in another state."}, "notes": ["A learned potential took the relaxation's first steps, and DFT finished it. No distortion of lower symmetry was looked for, except any that an order of spins or orbitals brings, so the crystal may be unstable against one.", "The values with spin–orbit coupling rest on a further run, with no atom moved and the spins started along c. All the others leave it out.", "The hull is built from a list of measured and predicted phases of these elements, in the same method. Most of those were relaxed by a learned potential and then loosely by DFT, which in a few left the potential's cell as it was.", "Without spin–orbit coupling, which lowers free atoms of Tl, Pb, Bi and Po, the cohesive energy is too high.", "A label such as F1 counts that element's sites, in the structure's order.", "The formation energy is relative to bcc K, hcp Tl and F₂ molecules.", "Our list of phases has no other structure of this formula, so none was compared.", "Where the moments lie on non-metals, the gap in r²SCAN can be far narrower than a hybrid functional's.", "r²SCAN can choose the wrong magnetic order, or give one to a crystal that really has none."], "caution": "Some of these results are doubtful; see the notes after them.", "structure": {"cell": {"a": 11.17, "c": 10.273}, "sites": [["K", "18f", 0.0582, 0.4808, 0.321], ["Tl", "3a", 0, 0, 0], ["F", "18f", 0.0397, 0.1835, 0.8908], ["F", "18f", 0.0703, 0.4926, 0.0523]], "relaxed_in": "r²SCAN", "before_relaxation": {"source": "a calculated one from the Alexandria database", "space_group": "R-3", "cell": {"a": 11.343, "c": 10.511}, "sites": [["K", "18f", 0.0592, 0.4819, 0.3232], ["Tl", "3a", 0, 0, 0], ["F", "18f", 0.0404, 0.1835, 0.8916], ["F", "18f", 0.0705, 0.494, 0.0541]]}}, "values": {"formation_energy_eV_per_atom": -2.337, "energy_above_hull_meV_per_atom": 34, "cohesive_energy_eV_per_atom": 3.27, "band_gap_eV": 1.46, "gap_is_direct": true, "least_direct_gap_eV": 1.46, "density_g_per_cm3": 2.99, "volume_Å3_per_atom": 19.48, "magnetic_order": "ferromagnetic", "kind_of_order_is_decided_in_this_method": false, "net_moment_μB_per_formula_unit": 3.0, "formation_energy_with_spin_orbit_eV_per_atom": -2.331, "band_gap_with_spin_orbit_eV": 1.42, "dimensions_of_bonding": 3, "is_polar": false, "nearest_neighbours_Å": {"F–F": 1.98, "Tl–F": 2.18, "K–F": 2.59}, "neighbours": {"K": "7 F at 2.59 to 2.76 Å", "Tl": "6 F at 2.18 Å [TlF₆ octahedron, angles 84 to 96°]", "F1": "1 Tl at 2.18 Å and 3 K (1 at 2.59, 1 at 2.62 and 1 at 2.69 Å)", "F2": "1 F at 1.98 Å and 4 K at 2.65 to 2.76 Å"}, "shortest_distances_of_other_pairs_Å": {"K–Tl": 3.83, "K–K": 3.83}, "lowest_mixture_of_other_formulas": [{"formula": "KF2", "space_group": "I4/mmm", "share_of_atoms": 0.474, "formation_energy_eV_per_atom": -2.048, "structure_is_from": "our own calculations"}, {"formula": "K2TlF5", "space_group": "Pnma", "share_of_atoms": 0.421, "formation_energy_eV_per_atom": -2.596, "structure_is_from": "Alexandria"}, {"formula": "KF", "space_group": "Fm-3m", "share_of_atoms": 0.105, "formation_energy_eV_per_atom": -2.929, "structure_is_from": "the Materials Project"}], "energy_above_that_mixture_meV_per_atom": 34}, "notes_on_the_results": {"notes": ["The lowest orders that were compared lie within 1 meV per magnetic atom of each other, so in this method the crystal would order only below about 10 K, if at all, unless other pairs of spins couple more strongly.", "The relaxed crystal is itself among the listed phases, one from Alexandria.", "The magnetic order is undecided, since the lowest states are too close to rank with confidence.", "The band gap is direct, at the zone-boundary point k = (0, 1, 0.5). Both edges of the gap belong to the minority spin. Here k is in the reciprocal axes of the conventional cell."]}, "run_times": {"relaxation_and_ground_state": ["The learned potential PET-MAD, first guess at the structure, which DFT may not use (19 atoms): 9 s on 4 vCPUs (AMD EPYC).", "r²SCAN single point, 8 runs: from 12 s (19 atoms, 3×3×3 k-mesh, light settings) to 42 s (38 atoms, 9 k-points, spin-polarised, light settings) on 4 vCPUs (Intel Xeon), summing to 2.8 min.", "r²SCAN single point, 11 runs (spin-polarised): from 8 s (38 atoms, 9 k-points, light settings) to 43 s (19 atoms, 128 k-points) on 16 vCPUs, summing to 4.1 min.", "r²SCAN relaxation (19 atoms, 54 k-points, spin-polarised, 6 steps): 22 s on 16 vCPUs (Intel Xeon).", "r²SCAN single point (19 atoms, 3×3×3 k-mesh, spin-polarised, light settings): 3.7 min on 4 vCPUs (Intel Xeon).", "r²SCAN single point, 4 runs (19 atoms, 3×3×3 k-mesh, spin-polarised, light settings): 21 to 37 s each on 16 vCPUs (Intel Xeon), summing to 1.9 min.", "r²SCAN single point with band energies, 3 runs (19 atoms, spin-polarised): from 12 s (3×3×3 k-mesh, bands at 10 k-points) to 25 s (128 k-points, bands at 32 k-points) on 16 vCPUs (Intel Xeon), summing to 57 s.", "r²SCAN+SOC single point with band energies (19 atoms, 3×3×3 k-mesh, bands at 10 k-points): 20 s on 16 vCPUs (Intel Xeon).", "Together these used 2.5 vCPU-hours."]}}